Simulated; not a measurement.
{"property": "capture of carriers at a defect's level", "host": "α-quartz SiO₂", "formula": "SiO2", "space_group": "P3_221", "defect": "Mg on a site of Si next to N on a site of O", "symbol": "Mg_Si–N_O", "level": "(+1/0)", "method": "Every value is calculated by DFT, and not measured, in our plane-wave PAW DFT code. Each is under its method's name: the screened hybrid HSE06; DD-r²SCAN, which is r²SCAN with a share of 1/ε∞ = 0.417 of unscreened exact exchange; the middle-range hybrid HISS; or plain r²SCAN, whose gap is too narrow. The cell has 144 sites, on r²SCAN's lattice, with one mean-value k-point and smooth cutoffs centred on 510 eV (HSE06 and HISS) and 540 eV (DD-r²SCAN and r²SCAN). Each charge's start came from a search of many sites, shapes and spins in r²SCAN and HSE06, on an earlier build. HSE06 relaxed those starts. To find two states that a downhill path joins, one charge's structure is then given the other charge and relaxed. Each method relaxed both states at those spins, and followed each along the line through the minima, with closed shells kept unpolarised. Lower electronic states were searched for at both minima's structures, and not at the other points. The points take a looser SCF tolerance than the default, which moved a test's energy by under 0.2 meV. Where the carrier leaves its orbital on the defect, the difference of the two curves is extended as a straight line. Levels have Kumagai and Oba's correction (Phys. Rev. B 89, 195205), and count from that method's own band edges. The ions beyond the cell are added, as a second vibration that a point charge displaces, to the relaxation energies, Huang–Rhys factors, light, barriers and cross-sections. Cross-sections follow Alkauskas, Yan and Van de Walle (Phys. Rev. B 90, 075202), on each method's anharmonic curves. All take HSE06's electron–phonon coupling with the bands within 26 meV of the edge, uncorrected for the cell's charge, and a point charge's Sommerfeld factor at HSE06's harmonic mean mass. That analysis is by our own code. There is no spin–orbit coupling, dispersion term, vibrational entropy or narrowing of the gap by vibrations.", "lab_check": {"result": "This kind missed most of the marks that were set before it was compared with measurements. Only its levels passed. The figures are HSE06's, mostly for Si, Ge and GaN, and no gate oxide or silicon nitride was checked.", "levels": "Passed in HSE06 and DD-r²SCAN, and missed in the other two. 55 of 57 were found, and missed by 0.13 eV on average (10% of the gap), and by up to 0.67. DD-r²SCAN's missed by 0.13, HISS's by 0.18 and r²SCAN's by 0.28. Differences within a host missed by 0.14 eV, which is 90% of their mean size, though those over 0.2 eV had the right sign in 93% of pairs. The only three in oxides (Ga₂O₃ and ZnO) were all about 0.4 eV too shallow (34 to 71% of their depth). HSE06's gaps of GaN and AlN are 8% too narrow, and the other hybrids' 5 to 16% too wide. Oxides' gaps may be further off.", "relaxation_energies": "Missed. 20 were too large by 0.17 eV on average (53% of the measured mean), as an offset and not a factor, and the other hybrids' were larger still. In GaN about 0.07 eV of that comes from how the measured ones are defined. Changes within a host were good to 28%, and those over 0.1 eV had the right sign in 96% of pairs. Ten phonon energies were 37% too low, largely as they leave out the ions beyond the cell.", "light": "Missed. All 16 energies were too low, by 0.45 eV on average (17%; DD-r²SCAN's missed by 12% and HISS's by 11%) and by up to 1.3 in ZnO, though changes over 0.2 eV within a host all had the right sign. Ten widths in GaN were within 11% on average, but their order was unreliable.", "cross_sections": "Missed badly. 30 of 44 got a value. The 16 that release under three times their relaxation energy were off by a median factor of 10, and by up to 10⁵. The other 14 were off by a median factor of about 6,000, and by up to 10¹⁰ or more, nearly all too low, as were all 7 at attractive centres.", "barriers": "Missed. The cross-sections' own had a value for only 11, which missed by 0.02 eV on average, or as much as their size. Of the 16 classical barriers on the curves, 8 were under 0.1 eV, and the rest were 0.12 to 2.3 eV. So a high barrier or a small cross-section here doesn't show that the real capture is slow."}, "known_error": "A random sample, of 69 levels of 25 defects, was repeated in HSE06 in a cell about twice as large, at one k-point. In gaps over 2 eV the levels moved by 0.3% of the gap on average, the relaxation energies by 1.5% of their mean and the barriers by 5% of theirs. In narrower gaps those were 1.3%, 7% and 27%, the last mostly in a few cases. Cross-sections typically moved under twofold, but at worst by over 10⁵ (in Ge). By the later, fuller set of those repeats, about one in nine distances between the minima, and one in seven Huang–Rhys factors, moved by 10% or more. Searching 26 crossings in all coordinates changed their barriers by about 20% of their mean, and lowered 5 by over 0.1 eV. In a small cell, VASP's HSE06 repeated 172 sums of the two relaxation energies to 0.3% of their mean in the wider gaps, and to 0.5% in the narrower. In one more it ended in another electronic state, and was 55% higher. A barrier that rests on an extended curve is rough. Searching 61 defects again, with three times the random moves, found a lower state at 7 of their 183 stable charges (4%).", "definitions": "Q is the mass-weighted distance along the straight line from the higher charge's minimum (x = 0) to the lower's (x = 1). A charge's relaxation energy is its energy at the other's structure above its own minimum. Its phonon energy is from the cell's curvature along Q about that minimum, and its Huang–Rhys factor counts the phonons in its relaxation. A barrier on the curves is the least classical energy at which the two states meet, with the carrier at its band's edge. Tunnelling or a crossing off the line can make a real activation energy far lower, and a repulsive centre's field adds to it. Marcus's is (released − λ)²/4λ, for the mean relaxation energy λ, where the two are within twofold. A capture is inverted if it releases more than the final charge's relaxation energy. Light's energies are vertical ones, between the level and that band's edge. They're given where they lie in the gap and both charges keep the carrier on the defect, and don't show that it glows. A width is at half height, for a Gaussian. It takes one vibration along the line for all those in the cell, and so is narrower than they would give wherever soft and stiff ones both take part. A cross-section is for direct capture by many phonons alone, into one final structure, and is the coefficient over √(3kT/m), with the density-of-states mass. It leaves out capture through excited or hydrogen-like states, other vibrations, Auger capture and light, so a real one can be far larger. The carrier is taken to be in its band, though many oxides trap holes by themselves. A host's atom between the sites, with an empty site beside it, has sometimes just swung aside by about 1 Å, with its bonds whole. A small v is a vacancy.", "notes_with_values_in_HSE06_unless_they_name_another_method": ["Some of these results are doubtful; see the notes after them."], "band_gap_eV": {"HSE06": 7.82, "DD-r²SCAN": 10.58, "HISS": 8.97, "r²SCAN": 6.61}, "level_above_valence_band_eV": {"HSE06": 2.8, "DD-r²SCAN": 4.6, "HISS": 3.5, "r²SCAN": 1.94}, "distance_between_the_minima_u½Å": {"HSE06": 2.29, "DD-r²SCAN": 2.4, "HISS": 2.37, "r²SCAN": 2.29}, "longest_move_of_an_atom_Å": {"HSE06": 0.26, "DD-r²SCAN": 0.27, "HISS": 0.26, "r²SCAN": 0.27}, "part_of_each_relaxation_energy_from_ions_beyond_the_cell_eV": 0.33, "states": [{"charge": 1, "net_spin_μB": 2, "structure_in_HSE06": "One Mg lies between the sites, with 4 O at 1.84 to 2.19 Å. A 4-fold site of Si is empty, 2.10 Å from the Mg and 1.45 Å from the N. Those two atoms are 3.48 Å apart.", "relaxation_energy_eV": {"HSE06": 1.7, "DD-r²SCAN": 1.85, "HISS": 1.82, "r²SCAN": 1.5}, "phonon_energy_meV": {"HSE06": 45, "DD-r²SCAN": 44, "HISS": 44, "r²SCAN": 43}, "Huang_Rhys_factor": {"HSE06": 33.0, "DD-r²SCAN": 37.0, "HISS": 36.0, "r²SCAN": 30.0}}, {"charge": 0, "net_spin_μB": 1, "structure_in_HSE06": "One Mg lies between the sites, with 4 O at 1.82 to 2.21 Å. One N lies 0.90 Å from a 2-fold site of O, with 1 O at 1.36 Å and 1 Si at 1.82 Å. A 4-fold site of Si is empty, 2.08 Å from the Mg and 1.55 Å from the N. Those two atoms are 3.54 Å apart.", "relaxation_energy_eV": {"HSE06": 1.92, "DD-r²SCAN": 2.07, "HISS": 2.02, "r²SCAN": 1.84}, "phonon_energy_meV": {"HSE06": 51, "DD-r²SCAN": 52, "HISS": 52, "r²SCAN": 50}, "Huang_Rhys_factor": {"HSE06": 34.0, "DD-r²SCAN": 36.0, "HISS": 35.0, "r²SCAN": 33.0}}], "electron_capture": {"reaction": "Mg_Si–N_O(+1) + e⁻ → Mg_Si–N_O(0)", "centre": "attractive", "energy_released_eV": {"HSE06": 5.02, "DD-r²SCAN": 5.98, "HISS": 5.47, "r²SCAN": 4.66}, "barrier_rests_on_an_extended_curve_in": "HSE06 and r²SCAN", "Marcus's_barrier_eV": {"HSE06": 1.43, "DD-r²SCAN": 2.06, "HISS": 1.64, "r²SCAN": 1.34}, "emitted_light_eV": {"HSE06": 3.1, "DD-r²SCAN": 3.91, "HISS": 3.45, "r²SCAN": 2.82}, "its_width_at_0_K_eV": {"HSE06": 0.82, "DD-r²SCAN": 0.85, "HISS": 0.84, "r²SCAN": 0.8}, "absorbed_light_that_frees_the_carrier_eV": {"HSE06": 6.72, "DD-r²SCAN": 7.83, "HISS": 7.29, "r²SCAN": 6.17}, "doubts_on_the_cross_section": "An attractive centre often captures much faster through its hydrogen-like states.", "direct_multiphonon_cross_section_at_300_K_cm²": {"HSE06": 1.7e-22, "DD-r²SCAN": "under 1e-24", "HISS": 4.5e-24, "r²SCAN": 2.6e-21}, "in_HSE06": {"coupling_eV_per_u½Å": 0.066, "coupling_taken_at": "Mg_Si–N_O(0)", "Sommerfeld_factor_at_300_K": 25.0, "coefficient_at_300_K_cm³_per_s": 2.8e-15, "cross_section_cm²": {"150 K": 1.6e-23, "450 K": 3.5e-21}, "its_activation_energy_near_300_K_eV": 0.16}}, "hole_capture": {"reaction": "Mg_Si–N_O(0) + h⁺ → Mg_Si–N_O(+1)", "centre": "neutral", "energy_released_eV": {"HSE06": 2.8, "DD-r²SCAN": 4.6, "HISS": 3.5, "r²SCAN": 1.94}, "barrier_rests_on_an_extended_curve_in": "HSE06, DD-r²SCAN and HISS", "barrier_on_the_curves_eV": {"r²SCAN": 0.05}, "Marcus's_barrier_eV": {"HSE06": 0.14, "DD-r²SCAN": 0.89, "HISS": 0.33, "r²SCAN": 0.01}, "emitted_light_eV": {"HSE06": 1.11, "DD-r²SCAN": 2.75, "HISS": 1.68, "r²SCAN": 0.44}, "its_width_at_0_K_eV": {"HSE06": 0.74, "DD-r²SCAN": 0.78, "HISS": 0.77}, "absorbed_light_that_frees_the_carrier_eV": {"HSE06": 4.72, "DD-r²SCAN": 6.67, "HISS": 5.53, "r²SCAN": 3.78}, "doubts_on_the_cross_section": "In r²SCAN the curves cross close to the minimum at which the coupling was taken, where a coupling that is linear in the move vanishes, so the cross-section may be off tenfold or more, mostly by being too small.", "direct_multiphonon_cross_section_at_300_K_cm²": {"HSE06": 2.3e-19, "DD-r²SCAN": "under 1e-24", "HISS": 6e-21, "r²SCAN": 3.3e-18}, "in_HSE06": {"coupling_eV_per_u½Å": 0.0052, "coupling_taken_at": "Mg_Si–N_O(0)", "Sommerfeld_factor_at_300_K": 1.0, "coefficient_at_300_K_cm³_per_s": 1.3e-12, "cross_section_cm²": {"150 K": 1.8e-19, "450 K": 4e-19}, "its_activation_energy_near_300_K_eV": 0.03}}, "agreement_between_methods": {"the_level_lies": {"in the gap's lower half": "HSE06, DD-r²SCAN, HISS and r²SCAN"}, "the_lower_barrier_on_the_curves_is": {"the hole's": "HSE06, DD-r²SCAN, HISS and r²SCAN"}, "the_electron's_capture_is": {"inverted": "HSE06, DD-r²SCAN, HISS and r²SCAN"}, "the_hole's_capture_is": {"inverted": "HSE06, DD-r²SCAN, HISS and r²SCAN"}, "range_of_λ_among_the_hybrids_as_percent_of_its_mean": 8}, "atoms_in_HSE06": {"orbital_that_takes_the_carrier": "By Löwdin's projections at x = 0.5 and one k-point, which can make like atoms differ, it has 65% on N1 (mostly p) and 21% on O1 (mostly p), and 0% on the half of the atoms that is furthest from the defect.", "bonds_and_near_distances_that_change_most_Å_from_+1_to_0": ["Si2–O1 1.839 → 1.706", "O1–N1 1.241 → 1.364", "Si1–N1 1.938 → 1.821", "Si1–O5 1.587 → 1.630", "O4–Si1 1.597 → 1.634", "Si2–O6 1.590 → 1.625"], "columns": "atom | place at x = 0, in Å from the defect's middle | move to x = 1, in Å | moments at x = 0 and 1, in μB | Bader charges likewise", "nearest_atoms": ["Mg1 | 0.87 1.63 0.13 | -0.01 -0.01 0.00 | 0.00 0.00 | 1.76 1.76", "O2 | -0.87 1.40 -0.44 | -0.02 0.15 0.04 | 0.01 0.01 | -1.65 -1.66", "O3 | 1.57 0.05 0.73 | 0.06 0.04 -0.01 | 0.01 0.00 | -1.66 -1.66", "Si1 | 0.66 -2.41 -1.33 | -0.12 0.08 0.10 | 0.09 0.06 | 3.31 3.27", "O4 | -0.15 -3.50 -2.18 | 0.02 0.00 0.02 | 0.01 0.01 | -1.67 -1.67", "Si2 | -2.55 -0.65 1.79 | 0.13 -0.06 -0.10 | 0.04 0.02 | 3.33 3.33", "O5 | 1.43 -1.47 -2.34 | -0.02 -0.01 0.04 | 0.00 0.01 | -1.67 -1.67", "O6 | -2.16 0.51 2.81 | 0.04 -0.04 -0.05 | 0.00 0.00 | -1.67 -1.67"]}, "curves_in_HSE06": {"columns": "x | Q in u½Å | the cell's energy in eV above its own minimum, of Mg_Si–N_O(+1) | of Mg_Si–N_O(0). Brackets mark a point that the curve leaves out, as one charge's electrons are changing their state there or before it, and a dash one that wasn't obtained.", "points": ["-1.79 | -4.11 | 2.516 | –", "-1.19 | -2.73 | 1.330 | (5.964)", "-0.72 | -1.66 | 0.562 | 4.213", "-0.33 | -0.75 | 0.125 | 2.674", "0.00 | 0.00 | 0.000 | 1.585", "0.25 | 0.57 | 0.081 | 0.912", "0.50 | 1.15 | 0.334 | 0.412", "0.75 | 1.72 | 0.764 | 0.104", "1.00 | 2.29 | 1.364 | 0.000", "1.29 | 2.96 | 2.222 | 0.141", "1.60 | 3.67 | (3.187) | 0.596", "1.92 | 4.42 | – | 1.391", "2.27 | 5.22 | – | 2.587"]}, "host_crystal": {"primitive_cell_Å": ["4.9192 0.0000 0.0000", "-2.4596 4.2602 0.0000", "0.0000 0.0000 5.4160"], "supercell_matrix": [[-2, 1, 0], [-2, -3, 0], [2, 1, 2]], "nearest_image_Å": 13, "means_over_directions_in_r²SCAN": {"optical_permittivity": 2.4, "static_permittivity": 4.5, "mean_longitudinal_optical_phonon_meV": 124}, "masses_of_one_band_and_valley_in_HSE06": {"electron": {"density_of_states": 0.49, "harmonic_mean": 0.49}, "hole": {"density_of_states": 4.2, "harmonic_mean": 3.0}}}, "notes_on_the_results": {"notes_with_values_in_HSE06_unless_they_name_another_method": ["In Mg_Si–N_O(+1), Mg has left its site.", "This Mg_Si–N_O(0) lies 0.43 eV above the lowest that was found at that charge, and so is metastable. The level between the two charges' lowest states is at 2.37 eV from the valence band's edge.", "In Mg_Si–N_O(0), Mg has left its site.", "A level that involves a strongly relaxed state can depend on the cell. "]}, "run_times": ["HSE06 relaxation and search for lower electronic states in our DFT code, 4 runs (144 atoms): 25 to 34 s each on one H100.", "HSE06 in our DFT code: both charges' relaxations, the points of both curves, and the searches for lower electronic states (144 atoms): 147 s on one H100.", "HSE06 relaxation of the perfect supercell, and band edges in the primitive cell, in our DFT code (144 atoms): 15 s on one H200.", "HSE06 electron–phonon couplings with the band edges in our DFT code (144 atoms): 138 s on one H100.", "DD-r²SCAN in our DFT code: both charges' relaxations, the points of both curves, and the searches for lower electronic states (144 atoms): 347 s on one H100.", "DD-r²SCAN relaxation of the perfect supercell, and band edges in the primitive cell, in our DFT code (144 atoms): 14 s on one H200.", "HISS in our DFT code: both charges' relaxations, the points of both curves, and the searches for lower electronic states (144 atoms): 216 s on one H100.", "HISS relaxation of the perfect supercell, and band edges in the primitive cell, in our DFT code (144 atoms): 24 s on one H200.", "r²SCAN in our DFT code: both charges' relaxations, the points of both curves, and the searches for lower electronic states (144 atoms): 948 s on 32 vCPUs (AMD EPYC 9755).", "r²SCAN relaxation of the perfect supercell, and band edges in the primitive cell, in our DFT code (144 atoms): 10 s on 32 vCPUs (AMD EPYC)."]}